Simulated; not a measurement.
{"formula": "NaEuAsS4", "space_group": "Ama2", "property": "spontaneous polarisation and its reversal", "method": {"name": "r²SCAN, with a search for a non-polar structure from which the Berry phase could be followed, at 0 K", "program": "The DFT code, with our own scripts for that search", "known_error": "The error of these figures isn't known, since our tests against measurement counted no such run."}, "notes": ["Of six far references that were found, DFT was given only the two that a learned potential, PET-OMat, chose after relaxing each itself. No value here is the potential's.", "References were sought only in the cell of the crystal's magnetic order. An antipolar order that needs a larger cell wasn't tried, and could lie far lower, even below the crystal.", "The search can miss a real ferroelectric, as in our tests it did NaNO₂, which reverses by turning its groups.", "The remaining notes are on the crystal's structure and ground state.", "r²SCAN can make the volume of a compound of divalent Eu 5% too small.", "r²SCAN puts europium's filled 4f states too high, so the real gap may be much wider than r²SCAN's.", "r²SCAN can choose the wrong magnetic order, or give one to a crystal that really has none."], "caution": "Some of these results are doubtful; see the notes after them.", "values": {"spontaneous_polarisation_μC_per_cm2": null, "switching_barrier_upper_bound_meV_per_atom": null, "polar_well_depth_upper_bound_meV_per_atom": null, "ideal_switching_field_upper_bound_MV_per_cm": null}, "structure": {"cell": {"a": 9.979, "b": 9.964, "c": 6.784}, "sites": [["Na", "4b", 0.25, 0.1871, 0], ["Eu", "4a", 0, 0, 0.449], ["As", "4b", 0.25, 0.2836, 0.4741], ["S", "4b", 0.25, 0.0892, 0.6277], ["S", "4b", 0.25, 0.4353, 0.7102], ["S", "8c", 0.0688, 0.2847, 0.2927]], "relaxed_in": "r²SCAN", "starting_structure": "a measured one from the Crystallography Open Database"}, "ground_state": {"method": "r²SCAN", "program": "dft", "energy_above_hull_meV_per_atom": 14, "magnetic_order": "antiferromagnetic"}, "notes_on_the_results": {"notes": ["This run failed a check, so its figures are only in these notes, as calculated, and aren't given as values. The non-polar structure that was found is so distant that, without a firm path to it, it says little of the polar well.", "No polarisation or barrier is given. The reference is a non-polar structure halfway to the reversed crystal, but it came out with no gap, or one under 0.15 eV, which in a magnet may be a failing of the calculation. Each atom is taken straight to a nearby place of its kind in the reversed copy, so routes on which a group turns far, and most on which layers slide, aren't tried.", "Relaxed with its symmetry held, the reference has space group Cccm, and came out 350 meV per atom above the crystal.", "With its own axes and origin, it has a = 7.043 Å, b = 12.856 Å and c = 7.63 Å, with Na at 4e (0.25, 0.25, 0), Eu at 4a (0, 0, 0.25), As at 4f (0.25, 0.75, 0), S at 8h (0, 0.2185, 0.25) and S at 8l (0.2325, 0.564, 0).", "The reference lies so high that it says little of how firmly the crystal is polar, and no depth is given for the polar well.", "The search found only far references, which take a large shear, or a shift of over 1.2 Å for some atom or 0.56 Å as a root mean square. A real crystal may well not switch by so long a route."]}, "run_times": {"this_property": ["The learned potential PET-OMat, screening of polarisation-switching paths (28 atoms, 6 paths): 87 s on 4 vCPUs (AMD EPYC).", "r²SCAN relaxation, 4 runs (28 atoms, spin-polarised): from 49 s (72 k-points, 2 steps) to 4.2 min (24 k-points, 31 steps) on 16 vCPUs, summing to 7.5 min.", "r²SCAN single point, 2 runs (28 atoms, 144 k-points, spin-polarised): 49 s to 2.9 min each on 16 vCPUs (Intel Xeon).", "Together these used 3.1 vCPU-hours."]}}